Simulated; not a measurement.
{"formula": "Sc2NiSn6", "space_group": "Cmmm", "property": "Bader charges", "method": {"name": "r²SCAN, with Bader's analysis of the density", "program": "our DFT code", "known_error": "In our tests on over 100 crystals, our DFT code's and VASP's mean charges of an element differed by 0.01 e in the median, and by about 0.3 e at most, in perchlorates, where our DFT code's match a calculation with all the electrons."}, "notes": ["Sites are numbered by element in the order of the structure's list, and are given only where an element's atoms differ by 0.05 e or more.", "A Bader charge is not an oxidation state: in a salt it's usually smaller, and in an alloy it also counts how the atoms share the space.", "Our own script averages the atoms' charges, and gives any maximum of the density on a bond between two like atoms of a non-metal or metalloid to those atoms.", "Electrons between the atoms, as in an electride, count as an atom's unless the density has a maximum there.", "The values leave out spin–orbit coupling.", "The remaining notes are on the crystal's structure and ground state.", "r²SCAN puts grey tin, the reference for Sn, about 0.1 eV per atom too far below white tin, the metal (against the real difference in Mehl et al., arXiv:2010.07168). So a metal's formation energy can be about 0.1 eV too high for each Sn atom, as our fit to measured intermetallics also finds, with a wide scatter. That changes its energy above the hull only where elemental Sn is a competing phase."], "structure": {"cell": {"a": 4.27, "b": 22.048, "c": 4.283}, "sites": [["Sc", "4i", 0, 0.1781, 0], ["Ni", "2c", 0.5, 0, 0.5], ["Sn", "4i", 0, 0.4278, 0], ["Sn", "4j", 0, 0.0725, 0.5], ["Sn", "4j", 0, 0.2952, 0.5]], "relaxed_in": "r²SCAN", "starting_structure": "a calculated one, made by putting other elements into a structure from the Materials Project or the Crystallography Open Database and relaxing it with the learned potential PET-OMat"}, "values": {"mean_charges_e": {"Sc": 1.44, "Ni": -0.54, "Sn": -0.39}, "charges_of_unlike_sites_e": {"Sn1": -0.12, "Sn2": -0.12, "Sn3": -0.93}, "mean_basin_volumes_Å3": {"Sc": 13.1, "Ni": 14.8, "Sn": 26.8}}, "ground_state": {"method": "r²SCAN", "program": "our DFT code", "energy_above_hull_meV_per_atom": 9, "magnetic_order": "none"}, "run_times": {"this_property": ["Our DFT code, r²SCAN single point with Bader charges (9 atoms, 480 k-points): 33 s on 4 vCPUs (AMD EPYC)."]}}